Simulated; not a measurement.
{"formula": "La3AgO6", "space_group": "P2/m", "property": "band gap", "method": {"name": "HSE06, without phonons or spin–orbit coupling, but for the values that name the coupling", "program": "dft", "known_error": "In our one test on a compound with trivalent Cu, Ag or Au, the mixed-valent AgO, HSE06's gap was a few tenths of an eV narrower than the measured one, though it often overstates other metals' gaps between d levels."}, "notes": ["Coordinates of k are in the reciprocal axes of the conventional cell."], "values": {"band_gap_eV": 2.47, "gap_type": "indirect", "valence_top_at": "zone-boundary point k = (0.5, 0, 0)", "conduction_bottom_at": "zone-boundary point k = (0, 0.5, 0.5)", "least_direct_gap_eV": 2.62, "least_direct_gap_at": "zone-boundary point k = (0, 0.5, 0.5)", "band_gap_with_spin_orbit_eV": 2.47}, "structure": {"cell": {"a": 3.979, "b": 5.754, "c": 6.978, "beta": 104.16}, "sites": [["Ag", "1a", 0, 0, 0], ["La", "1c", 0, 0, 0.5], ["La", "2n", 0.3854, 0.5, 0.2258], ["O", "2l", 0.5, 0.2538, 0.5], ["O", "4o", 0.1375, 0.2487, 0.8332]], "relaxed_in": "r²SCAN", "starting_structure": "a calculated one, made by putting other elements into a structure from the Materials Project or the Crystallography Open Database and relaxing it with the learned potential PET-OMat"}, "ground_state": {"method": "r²SCAN", "program": "dft", "energy_above_hull_meV_per_atom": 0, "band_gap_eV": 1.42, "magnetic_order": "none"}, "notes_on_the_results": {"notes": ["Spin–orbit coupling doesn't change the gap in r²SCAN on this structure, and so is taken not to change HSE06's.", "In hindsight, the test on AgO probably shows no error of HSE06's.", "The remaining notes are on the crystal's structure and ground state.", "The crystal's relaxation began in space group P-1 with 10 atoms in the primitive cell, and ended within 0.03 Å of the higher symmetry of space group P2/m."]}, "run_times": {"this_property": ["HSE06 single point with band energies (10 atoms, 108 k-points, bands at 6 k-points): 28 s on 16 vCPUs (AMD EPYC).", "r²SCAN+SOC single point with band energies (10 atoms, 60 k-points, with a search for the band edges over many further k-points): 15 s on 16 vCPUs (AMD EPYC).", "Together these used 11 vCPU-minutes.", "Of these, the runs added for a study of the band edges with spin–orbit coupling (methods run: r²SCAN+SOC) used 4.0 vCPU-minutes.", "A calculation may also rest on runs that weren't added for it."]}}